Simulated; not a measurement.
{"material": "Cu(001) on KBr(001) (rock salt structure)", "family": "metal films on oxides and halides", "design": {"metal": "Cu(001)", "substrate": "KBr(001)"}, "interface": "Cu(001) on KBr(001) (rock salt structure)", "metal_structure": "fcc", "model": "A clean film on a clean face, at 0 K. It is strained to a common cell with at least six of its atoms to a layer, and never to a smaller one or a multiple of that, even where the two lattices match, so it usually meets the face at many different sites. The work of adhesion is the work to part them, or twice the metal's surface energy if that is less. The contact angle follows from it by the Young–Dupré equation.", "method": "r²SCAN+rVV10 with PAW at 450 eV, in the DFT code. The learned potential PET-MAD searched for the face's reconstruction and the film's placing, and DFT relaxed the lowest that it found, with the ceramic's lower half held and the film's outer layers rigid. There is no dipole correction. Each material's crystal and surface energy, and an insulator's band edges, were calculated once beforehand, and aren't among this design's timed runs.", "check_against_measurements": {"summary": "The work of adhesion was compared with published wetting, mostly read at second hand (Harding 1970, Ogino 1973, Li 1992, Gladkikh 2015, and others). Nearly all is of liquid drops, whose works were divided by 0.78, the median ratio of the liquids' measured tensions to the calculated surface energies. On 46 pairs, changes were 0.73 J/m² off, against 0.84 for predicting none, but changes of substrate alone were no better than predicting none, and Fe, Co and Ni on silica came out about 1 J/m² too low. So the least change is supported only for a change of metal. A single contact angle, fitted to all pairs, does better, at 0.60. Pairs that reacted in the laboratory were left out, though some are allowed here, such as Ti on MgO. The angle was not scored, and the height and the barrier are unchecked. Three pairs that were found later, on Y₂O₃ and BaTiO₃, were missed by 0.4 to 0.6 J/m², and leave those figures nearly as they are. Only 16 of the listed crystals were compared, so the rest are unchecked, as are films of Sb, Bi and compounds.", "properties": {"work of adhesion": {"bar": "missed, with an error in a change of 0.73 J/m² where at most 0.45 was allowed, and 73% of signs right where 80% were needed", "least_change_taken_as_resolved": "0.8 J/m²"}}, "failed": {"a work of adhesion's change between two substrates": "an error in a change of 0.68 J/m², against a bar of 0.45 and 0.60 for predicting no change"}}, "work_of_adhesion_J_per_m2": 0.44, "work_to_part_J_per_m2": 0.44, "work_to_part_before_sides_relax_J_per_m2": 0.47, "work_to_part_by_PET_MAD_J_per_m2": 0.2, "given_back_as_sides_relax_J_per_m2": {"film": 0.02, "ceramic": 0.01}, "contact_angle_degrees": 141, "metal_surface_energy_J_per_m2": 2.02, "ceramic_surface_energy_mean_of_both_faces_J_per_m2": 0.19, "first_layer_above_highest_ceramic_atom_angstrom": 2.88, "first_layer_to_nearest_ceramic_atom": {"Cu–Br": {"least_angstrom": 2.84, "mean_angstrom": 3.48, "film_atoms": 17, "film_atoms_near_the_least": 4, "near_means_within_angstrom": 0.35}, "Cu–K": {"least_angstrom": 3.14, "mean_angstrom": 3.59, "film_atoms": 17, "film_atoms_near_the_least": 9, "near_means_within_angstrom": 0.35}}, "in_the_top_angstrom_of_a_cell_of_the_bare_face": "1 Br and 1 K", "area_angstrom2": 106.8, "film_principal_strains": [-0.0045, -0.0045], "angle_as_laid_between_film_shortest_in_plane_bond_and_face_shortest_repeat_degrees": 12.5, "k_mesh": [3, 3, 1], "electron_barrier_with_HSE06_edges_eV": 2.22, "ceramic_HSE06_gap_on_its_mesh_eV": 5.69, "barrier_range_over_the_middle_atoms_eV": 0.14, "barrier_definition": "The bulk's HSE06 conduction edge, lined up on the electrostatic potential at the slab's middle atoms, less the slab's r²SCAN+rVV10 Fermi level. The range is the span of those atoms' line-ups. That span is between single sites of a thin, relaxed slab, and isn't the mean's error. In 173 test designs the innermost atoms alone moved the mean by at most about 0.25 eV.", "bulk_HSE06_and_r2SCAN_edges_seconds_on_16_CPUs": 6, "crystals": ["KBr is indexed in Fm-3m, with a = 6.537 Å, as DFT relaxed it. It started from the Crystallography Open Database's entry 9008650, which PET-MAD relaxed first."], "structure_relaxed_by_PET_MAD": {"cell_angstrom": [[4.622, 9.244, 0.0], [-9.244, 4.622, 0.0], [0.0, 0.0, 25.998]], "elements": ["Br", "Br", "Br", "Br", "Br", "K", "K", "K", "K", "K", "Br", "Br", "Br", "Br", "Br", "K", "K", "K", "K", "K", "Br", "Br", "Br", "Br", "Br", "K", "K", "K", "K", "K", "Cu", "Cu", "Cu", "Cu", "Cu", "Cu", "Cu", "Cu", "Cu", "Cu", "Cu", "Cu", "Cu", "Cu", "Cu", "Cu", "Cu", "Cu", "Cu", "Cu", "Cu", "Cu", "Cu", "Cu", "Cu", "Cu", "Cu", "Cu", "Cu", "Cu", "Cu", "Cu", "Cu", "Cu", "Cu", "Cu", "Cu", "Cu", "Cu", "Cu", "Cu", "Cu", "Cu", "Cu", "Cu", "Cu", "Cu", "Cu", "Cu", "Cu", "Cu", "Cu", "Cu", "Cu", "Cu", "Cu", "Cu", "Cu", "Cu", "Cu", "Cu", "Cu", "Cu", "Cu", "Cu", "Cu", "Cu", "Cu"], "positions_angstrom": [[-2.311, 6.929, 5.5], [-2.311, 11.551, 5.5], [-6.933, 6.929, 5.5], [2.312, 6.929, 5.5], [-2.311, 2.307, 5.5], [-4.62, 4.617, 5.517], [-4.62, 9.239, 5.517], [-4.62, 13.861, 5.517], [0.002, 4.617, 5.517], [0.002, 9.239, 5.517], [-4.622, 4.622, 8.8], [-4.622, 9.244, 8.8], [0.0, 0.0, 8.8], [-0.0, 4.622, 8.8], [-0.0, 9.244, 8.8], [-2.311, 6.933, 8.8], [-2.311, 11.555, 8.8], [-6.933, 6.933, 8.8], [2.311, 6.933, 8.8], [-2.311, 2.311, 8.8], [-2.263, 6.964, 12.264], [-2.317, 11.539, 11.994], [-6.992, 6.895, 12.245], [2.345, 6.888, 12.257], [-2.345, 2.371, 12.24], [-4.654, 4.623, 12.069], [-4.604, 9.223, 12.073], [-9.256, 4.591, 12.069], [0.0, 4.618, 12.07], [0.01, 9.267, 12.069], [-2.212, 18.051, 15.143], [-2.714, 15.593, 14.98], [-3.293, 13.138, 15.167], [-3.837, 10.688, 15.154], [0.22, 17.492, 15.206], [-4.65, 18.574, 15.232], [-5.173, 16.134, 15.132], [-5.734, 13.701, 15.202], [-6.294, 11.262, 14.983], [-7.091, 19.094, 15.128], [-7.631, 16.636, 14.995], [-8.19, 14.2, 15.199], [-4.131, 21.014, 15.14], [-0.278, 15.036, 15.196], [-10.087, 17.218, 15.164], [-10.632, 14.768, 15.148], [-6.588, 21.553, 14.989], [-0.73, 19.013, 16.882], [-1.273, 16.532, 16.9], [-1.804, 14.105, 16.89], [-2.34, 11.64, 16.91], [-2.874, 9.182, 16.887], [-3.138, 19.544, 16.896], [-3.683, 17.059, 16.893], [-4.216, 14.655, 16.882], [-4.804, 12.175, 16.888], [-5.623, 20.087, 16.894], [-6.166, 17.605, 16.891], [-6.692, 15.194, 16.903], [-7.233, 12.709, 16.899], [-8.031, 20.615, 16.902], [-8.571, 18.141, 16.88], [-9.124, 15.727, 16.889], [-9.713, 13.253, 16.878], [-2.206, 18.033, 18.717], [-2.749, 15.586, 18.717], [-3.293, 13.139, 18.717], [-3.837, 10.692, 18.717], [0.241, 17.489, 18.717], [-4.653, 18.577, 18.717], [-5.196, 16.13, 18.717], [-5.74, 13.683, 18.717], [-6.284, 11.236, 18.717], [-7.1, 19.12, 18.717], [-7.643, 16.673, 18.717], [-8.187, 14.226, 18.717], [-4.109, 21.024, 18.717], [-0.302, 15.042, 18.717], [-10.09, 17.217, 18.717], [-10.634, 14.77, 18.717], [-6.556, 21.567, 18.717], [-0.71, 18.984, 20.498], [-1.254, 16.538, 20.498], [-1.798, 14.09, 20.498], [-2.342, 11.644, 20.498], [-2.885, 9.196, 20.498], [-3.157, 19.528, 20.498], [-3.701, 17.081, 20.498], [-4.245, 14.634, 20.498], [-4.788, 12.187, 20.498], [-5.604, 20.072, 20.498], [-6.148, 17.625, 20.498], [-6.692, 15.178, 20.498], [-7.236, 12.731, 20.498], [-8.051, 20.616, 20.498], [-8.595, 18.169, 20.498], [-9.139, 15.722, 20.498], [-9.682, 13.275, 20.498]]}, "structure_relaxed_by_DFT": {"cell_angstrom": [[4.622, 9.244, 0.0], [-9.244, 4.622, 0.0], [0.0, 0.0, 25.998]], "elements": ["Br", "Br", "Br", "Br", "Br", "K", "K", "K", "K", "K", "Br", "Br", "Br", "Br", "Br", "K", "K", "K", "K", "K", "Br", "Br", "Br", "Br", "Br", "K", "K", "K", "K", "K", "Cu", "Cu", "Cu", "Cu", "Cu", "Cu", "Cu", "Cu", "Cu", "Cu", "Cu", "Cu", "Cu", "Cu", "Cu", "Cu", "Cu", "Cu", "Cu", "Cu", "Cu", "Cu", "Cu", "Cu", "Cu", "Cu", "Cu", "Cu", "Cu", "Cu", "Cu", "Cu", "Cu", "Cu", "Cu", "Cu", "Cu", "Cu", "Cu", "Cu", "Cu", "Cu", "Cu", "Cu", "Cu", "Cu", "Cu", "Cu", "Cu", "Cu", "Cu", "Cu", "Cu", "Cu", "Cu", "Cu", "Cu", "Cu", "Cu", "Cu", "Cu", "Cu", "Cu", "Cu", "Cu", "Cu", "Cu", "Cu"], "positions_angstrom": [[-2.311, 6.929, 5.5], [-2.311, 11.551, 5.5], [-6.933, 6.929, 5.5], [2.312, 6.929, 5.5], [-2.311, 2.307, 5.5], [-4.62, 4.617, 5.517], [-4.62, 9.239, 5.517], [-4.62, 13.861, 5.517], [0.002, 4.617, 5.517], [0.002, 9.239, 5.517], [-4.622, 4.622, 8.8], [-4.622, 9.244, 8.8], [0.0, 0.0, 8.8], [0.0, 4.622, 8.8], [0.0, 9.244, 8.8], [-2.311, 6.933, 8.8], [-2.311, 11.555, 8.8], [-6.933, 6.933, 8.8], [2.311, 6.933, 8.8], [-2.311, 2.311, 8.8], [-2.286, 6.951, 12.175], [-2.303, 11.549, 12.084], [-6.961, 6.917, 12.231], [2.343, 6.903, 12.241], [-2.323, 2.336, 12.195], [-4.625, 4.628, 12.064], [-4.598, 9.237, 12.063], [-9.244, 4.613, 12.066], [-0.004, 4.623, 12.08], [0.015, 9.247, 12.069], [-2.212, 18.035, 15.128], [-2.742, 15.575, 15.018], [-3.306, 13.127, 15.148], [-3.831, 10.678, 15.135], [0.229, 17.49, 15.186], [-4.654, 18.574, 15.219], [-5.195, 16.135, 15.122], [-5.738, 13.693, 15.181], [-6.285, 11.247, 15.004], [-7.093, 19.112, 15.121], [-7.653, 16.66, 15.034], [-8.19, 14.212, 15.182], [-4.122, 21.016, 15.128], [-0.29, 15.039, 15.176], [-10.1, 17.228, 15.143], [-10.624, 14.776, 15.13], [-6.57, 21.571, 15.03], [-0.727, 19.0, 16.863], [-1.27, 16.53, 16.879], [-1.811, 14.098, 16.87], [-2.343, 11.64, 16.887], [-2.874, 9.189, 16.87], [-3.14, 19.54, 16.872], [-3.689, 17.06, 16.872], [-4.232, 14.648, 16.865], [-4.8, 12.17, 16.869], [-5.618, 20.085, 16.876], [-6.166, 17.61, 16.874], [-6.696, 15.189, 16.881], [-7.232, 12.712, 16.877], [-8.038, 20.616, 16.878], [-8.583, 18.153, 16.865], [-9.135, 15.73, 16.871], [-9.7, 13.261, 16.866], [-2.207, 18.03, 18.676], [-2.75, 15.583, 18.676], [-3.294, 13.136, 18.676], [-3.838, 10.689, 18.676], [0.24, 17.486, 18.676], [-4.654, 18.574, 18.676], [-5.197, 16.127, 18.676], [-5.741, 13.68, 18.676], [-6.285, 11.233, 18.676], [-7.101, 19.118, 18.676], [-7.644, 16.671, 18.676], [-8.188, 14.224, 18.676], [-4.11, 21.021, 18.676], [-0.303, 15.04, 18.676], [-10.091, 17.215, 18.676], [-10.635, 14.768, 18.676], [-6.557, 21.565, 18.676], [-0.711, 18.982, 20.456], [-1.255, 16.535, 20.456], [-1.799, 14.088, 20.456], [-2.342, 11.641, 20.456], [-2.886, 9.194, 20.456], [-3.158, 19.526, 20.456], [-3.702, 17.079, 20.456], [-4.246, 14.632, 20.456], [-4.79, 12.185, 20.456], [-5.605, 20.069, 20.456], [-6.149, 17.622, 20.456], [-6.693, 15.175, 20.456], [-7.236, 12.728, 20.456], [-8.052, 20.613, 20.456], [-8.596, 18.166, 20.456], [-9.14, 15.719, 20.456], [-9.684, 13.272, 20.456]]}, "notes_on_the_results": {"warnings": ["The ceramic itself would cleave for less than the work of adhesion, at 0.37 J/m²."]}, "run_times": ["search of a film's placings with PET-MAD (98 atoms): 34 s on 16 vCPUs (Intel Xeon).", "r²SCAN+rVV10 relaxation of a slab, 5 runs (30 to 98 atoms): 36 to 335 s each on 16 vCPUs (AMD EPYC, Intel Xeon).", "r²SCAN+rVV10 levels of a slab (98 atoms): 105 s on 16 vCPUs (AMD EPYC)."]}